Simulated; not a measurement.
{"formula": "LaInO3", "space_group": "Pnma", "property": "point defect", "of": {"defect": "La on In's site"}, "method": {"name": "r²SCAN supercell at one k-point, searched from several starting structures in PBEsol, relaxed in VASP, given its energies by single points in our DFT code, corrected for its size, and set against HSE06's band edges", "program": "VASP 6.6.1 for the supercells' structures, with our DFT code for their energies, our DFT code for the band edges and the permittivity, and pydefect 0.10.1 for the correction", "known_error": "This sort of defect wasn't checked systematically, but donors' levels deeper than 0.1 eV were 0.4 eV from measured ones on average, and anion vacancies' 0.6 eV, and localised holes were up to 0.8 eV too deep; formation energies were 0.5 eV off for Schottky and Frenkel pairs, nearly all in halides, and a like calculation of neutral oxygen vacancies was 0.8 eV off. All those tests but the oxygen vacancies' had VASP's energies for the supercells, and not our DFT code's. The cells weren't relaxed again in our DFT code, which would usually change the energies only slightly. A capture's relaxation and emission peak are more sensitive to that."}, "notes": ["Charges from +4 to −2 were calculated, in a supercell of 80 atoms whose images lie 11.5 Å apart. There, at one mean-value k-point, away from Γ, VASP relaxed 20 defect structures with PBEsol, and then, with r²SCAN, the best at each charge that the defect held. A relaxation stops, often at its first step in the second functional, once it is predicted to gain under 4 meV more in the first or 8 meV in the second, and that gain is counted. One that runs out of steps may have up to 50 meV left. The size correction (after Kumagai and Oba) uses a static permittivity of 22 to 28 by axis.", "Where La has a partly filled d or f shell, its levels are less sure, since r²SCAN misplaces such a shell.", "O₂ is taken as no richer than at 1000 K and 1 bar, and all else is at 0 K.", "An electron that might trap itself beside it wasn't sought. Only the nearest neighbours are listed, so longer bonds may be left out. HSE06 often makes so wide a gap too narrow, by a few tenths of an eV or, in the widest, by over 2 eV, so levels may lie further from one edge or both than is given, and one just inside the true gap may be missed. The edges' error also passes into the formation energies of charged states, and of those with a shallow or localised carrier.", "The remaining notes are on the crystal's structure and ground state.", "The gap in r²SCAN is typically 20 to 30% too narrow, by our tests."], "caution": "The crystal's structure or ground state is in some doubt; see the notes after the results.", "values": {"host_band_gap_eV": 4.3, "stable_charges": null, "transition_levels": [{"charges": "+1/0", "above_valence_band_eV": null, "below_conduction_band_eV": null}], "formation_energy_with_fermi_level_at_valence_band_top_eV": {"+2": null, "+1": 0.78, "0": 1.28}, "formation_energy_with_fermi_level_in_mid_gap_eV": 1.28, "growth_for_these_energies": {"favours_the_defect": "most", "chemical_potentials_from_elements_at_0_K_eV": {"La": -4.42, "In": 0.0}, "in_equilibrium_with": ["solid La₂O₃ from the Materials Project"]}, "opposite_growth": {"chemical_potentials_from_elements_at_0_K_eV": {"La": -4.74, "In": 0.0}, "in_equilibrium_with": ["solid In₂O₃ from the Materials Project"], "adds_to_formation_energy_eV": 0.31}, "unpaired_electrons": {"+1": 1, "0": 0}, "capture_of_a_carrier": {"charge_before": 1, "captures": "electron", "zero_phonon_line_eV": 3.8, "relaxation_energy_eV": 1.09, "mean_phonon_energy_meV": 49, "huang_rhys_factor": 22.2, "classical_barrier_to_nonradiative_capture_eV": 1.69, "emission_peak_if_radiative_eV": 2.71, "emission_width_at_300_K_eV": 0.63}}, "structure": {"cell": {"a": 5.95, "b": 8.251, "c": 5.735}, "sites": [["La", "4c", 0.0533, 0.25, 0.4845], ["In", "4a", 0, 0, 0], ["O", "4c", 0.4552, 0.25, 0.6129], ["O", "8d", 0.1983, 0.5597, 0.696]], "relaxed_in": "r²SCAN", "starting_structure": "a measured one from the Crystallography Open Database"}, "ground_state": {"method": "r²SCAN", "program": "our DFT code", "energy_above_hull_meV_per_atom": 0, "magnetic_order": "none"}, "notes_on_the_results": {"notes": ["Aligned by the mean electrostatic potential, HSE06's valence-band top lies 0.64 eV below r²SCAN's, and its conduction-band bottom 0.16 eV above r²SCAN's, whose gap is 3.51 eV with the supercell's settings. Unless it is said below, a deep level stays put while those edges move, so its depth changes by that edge's shift.", "The formation energies and levels are from single points in our DFT code with r²SCAN, at the same k-point, on the structures that VASP relaxed: the perfect cell's and the defect's at charges of +2, +1 and 0, and also as the trapped hole distorts it. The elements' energies are our DFT code's too, as the chemical potentials are. The structures, the spins, the orbitals that decide which states count and the relaxation that follows a capture are VASP's. So are r²SCAN's own gap and band edges above, and the energy by which the perfect crystal traps a carrier, which therefore compares only roughly with the energies here.", "At the level (+1/0) the hole is localised on a pair of O that were 2.91 Å apart. Its energy is taken from the orbital that it empties, in the distorted cell with that orbital filled, since r²SCAN would spread it out, and moves with the valence-band top from r²SCAN to HSE06.", "At a charge of 0, it has 6 O at 2.32 to 2.36 Å, where In had 6 O at 2.17 Å. At a charge of +1 the defect has the localised hole. It is shared by two O, which close from 2.91 to 2.52 Å and hold 42% and 38% of its orbital.", "At a charge of +2 it or the atoms near it can rearrange, but the best such structure that was found didn't come out stable: it has 6 O at 2.24 to 2.40 Å, where In had 6 O at 2.17 Å, and 2 O atoms have moved 0.9 to 1.1 Å off their sites.", "At a charge of +1 the defect can capture an electron from the conduction-band bottom, which frees 3.80 eV. The atoms then move, by 3.6 amu^½ Å in mass-weighted distance, and give 1.09 eV to phonons, so the emission peaks at 2.71 eV. Of that relaxation, 0.33 eV is the correction for the cell's size, mostly for the ions' polarisation beyond it. The motion and its forces are only those within the cell. By the forces that set off that motion, the phonons' mean energy is 49 meV, and so the Huang–Rhys factor is 22. That makes the band 0.54 eV wide at half its height in the cold, and 0.63 eV at 300 K. The two states' parabolas cross 1.7 eV up, which is the classical barrier to capture without light. Any error in HSE06's gap passes into these energies. Stiff modes rule the phonons' mean energy, so the Huang–Rhys factor is a lower bound. In our tests in GaN, this method's emission peaks were 0.15 to 0.9 eV too low.", "By this method a hole also traps itself in the perfect crystal, by 0.24 eV, so no more than the rest of its depth binds it to the defect.", "With two or more holes, this defect may have a lower structure than the search found, since the atoms around it can then bond or move in more ways than were tried. So the values that this is likeliest to change aren't given, and the others are for the structures that were found.", "The remaining notes are on the crystal's structure and ground state.", "Only estimates put some other structures of this formula higher, so one may still be lower. They rest partly on a stored DFT result in our DFT code's r²SCAN, and partly on structures that a learned potential relaxed, and DFT didn't."]}, "run_times": {"this_property": ["Our DFT code, r²SCAN single point, 6 runs: from 11 s (20 atoms, 36 k-points) to 5.0 min (80 atoms, 1 k-point, spin-polarised, charged cell) on 4 vCPUs (Intel Xeon), summing to 8.8 min.", "Our DFT code, HSE06 single point with band energies (20 atoms, 24 k-points, bands at 2 k-points): 52 s on 16 vCPUs (AMD EPYC).", "Our DFT code, r²SCAN single point with band energies, 2 runs (20 atoms, 64 k-points): 9 s (bands at 4 k-points) and 22 s (bands at 14 k-points) on 4 vCPUs.", "Our DFT code, r²SCAN DFPT Γ-point phonons, permittivity and Born charges with their ground state (20 atoms, 36 k-points, further k-points of its own for the field's response): 1.9 min on 4 vCPUs (AMD EPYC 9R45).", "pydefect, finite-size charge corrections, 25 runs: 2 to 4 s each on 4 vCPUs (AMD EPYC), summing to 62 s.", "Its runs, timed or not, include those on the perfect crystal, and any on an element, but not those behind its hull of competing phases."]}}